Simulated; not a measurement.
{"formula": "La8SnAs5", "space_group": "I-4", "property": "electric field gradients and quadrupole couplings", "method": {"name": "r²SCAN+rVV10", "program": "dft", "known_error": "In our tests on 74 crystals, 83 quadrupole couplings of various elements lay typically 10% from the measured ones, and within 25% four times in five, though small ones can be far off."}, "notes": ["The gradients are for atoms at rest. Vzz is the tensor's principal value of largest size. A coupling is the size of eQVzz/h, for the isotope's tabulated quadrupole moment Q (Stone, IAEA, INDC(NDS)-0833, 2021). A site's number counts its element's sites in the structure's order.", "Spin–orbit coupling is left out, which can move the gradients at and beside Sn. In our tests it moved some heavy elements' by next to nothing, and Bi's in Bi₂Se₃ by over half."], "caution": "Some of these results are doubtful; see the notes after them.", "values": {"sites": {"La1": {"Vzz_1e21_V_per_m2": 9.99, "asymmetry": 0.55, "isotope": "139La", "quadrupole_coupling_size_MHz": 49.7, "highest_NQR_line_MHz": 10.3}, "La2": {"Vzz_1e21_V_per_m2": -6.07, "asymmetry": 0.14, "isotope": "139La", "quadrupole_coupling_size_MHz": 30.2, "highest_NQR_line_MHz": 6.46}, "Sn": {"Vzz_1e21_V_per_m2": 0.25, "asymmetry": 0.0}, "As1": {"Vzz_1e21_V_per_m2": 4.45, "asymmetry": 0.0, "Vzz_axis": "along c", "isotope": "75As", "quadrupole_coupling_size_MHz": 33.4, "highest_NQR_line_MHz": 16.7}, "As2": {"Vzz_1e21_V_per_m2": 6.11, "asymmetry": 0.27, "Vzz_axis": "at right angles to c", "isotope": "75As", "quadrupole_coupling_size_MHz": 45.9, "highest_NQR_line_MHz": 23.2}}}, "structure": {"cell": {"a": 9.312, "c": 9.231}, "sites": [["La", "8g", 0.0587, 0.3353, 0.9359], ["La", "8g", 0.0708, 0.1865, 0.3085], ["Sn", "2a", 0, 0, 0], ["As", "2c", 0, 0.5, 0.25], ["As", "8g", 0.1307, 0.2415, 0.6263]], "relaxed_in": "r²SCAN+rVV10", "starting_structure": "a guess, made by putting other elements into a known structure and scaling its cell"}, "ground_state": {"method": "r²SCAN+rVV10", "program": "dft", "energy_above_hull_meV_per_atom": 36, "magnetic_order": "none"}, "notes_on_the_results": {"notes": ["By Löwdin's projections, As1's p orbital along the axis of Vzz holds 1.28 electrons, and the two across it 1.29 each on average; As2's p orbital along the axis of Vzz holds 1.27 electrons, and the two across it 1.29 each on average. These counts move charge from anions to cations, so they compare only between sites with like neighbours, and to about 0.03 electron. In our tests an imbalance of under 0.2 electron followed the gradient poorly.", "At La1, La2 and Sn, a coarser mesh of k-points may change the gradient by up to a quarter, or by 0.04 × 10²¹ V/m² where it is small."]}, "run_times": {"this_property": ["r²SCAN+rVV10 single point with electric field gradients, 2 runs (14 atoms): 21 s (6×6×6 k-mesh) and 43 s (500 k-points) on 16 vCPUs (AMD EPYC).", "r²SCAN+rVV10 single point (14 atoms, 6×6×6 k-mesh): 79 s on 16 vCPUs (Intel Xeon).", "Together these used 38 vCPU-minutes."]}}